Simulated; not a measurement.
{"formula": "Y6BiS4", "space_group": "Cmcm", "property": "band gap", "method": {"name": "HSE06, without phonons or spin–orbit coupling", "program": "dft", "known_error": "In our tests HSE06 closed several narrow gaps, of up to 0.3 eV, and an optical one of 0.75 eV. A zero can also be false where the real crystal has a lower symmetry."}, "notes": ["The calculation keeps the crystal's symmetry, so it could miss a gap that needs orbitals or charges to order, or atoms to pair."], "values": {"band_gap_eV": 0.0, "band_gap_with_spin_orbit_eV": null}, "structure": {"cell": {"a": 4.015, "b": 12.906, "c": 20.088}, "sites": [["Y", "4a", 0, 0, 0], ["Y", "4c", 0, 0.152, 0.25], ["Y", "8f", 0, 0.2715, 0.587], ["Y", "8f", 0, 0.459, 0.1577], ["Bi", "4c", 0, 0.835, 0.25], ["S", "8f", 0, 0.0925, 0.1214], ["S", "8f", 0, 0.3609, 0.038]], "relaxed_in": "r²SCAN", "starting_structure": "a calculated one from the Alexandria database"}, "ground_state": {"method": "r²SCAN", "program": "dft", "energy_above_hull_meV_per_atom": 11, "band_gap_eV": 0.0, "band_gap_with_spin_orbit_eV": 0.0, "magnetic_order": "none"}, "notes_on_the_results": {"notes": ["HSE06 with spin–orbit coupling wasn't run, since so plain a metal would have no gap with it either."]}, "run_times": {"this_property": ["HSE06 single point with band energies (22 atoms, 40 k-points, bands at 10 k-points): 54 s on 32 vCPUs (Intel Xeon)."]}}